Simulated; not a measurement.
{"formula": "Zn2SnS4", "space_group": "P-42m", "property": "band gap", "method": {"name": "HSE06, without phonons or spin–orbit coupling, but for the values that name the coupling", "program": "dft", "known_error": "In our tests on 150 semiconductors to which it gave 1 to 4 eV, HSE06 missed the measured gap by 0.3 eV on average, and was up to about 1 eV too narrow in ionic ones."}, "notes": ["The change that spin–orbit coupling makes to the gap is from HSE06 made self-consistent with it."], "caution": "The crystal's structure or ground state is in some doubt; see the notes after the results.", "structure": {"cell": {"a": 5.417, "c": 5.317}, "sites": [["Zn", "2e", 0.5, 0, 0], ["Sn", "1b", 0.5, 0.5, 0.5], ["S", "4n", 0.2352, 0.2352, 0.2534]], "relaxed_in": "r²SCAN", "starting_structure": "a calculated one from the Alexandria database"}, "values": {"band_gap_eV": 2.28, "gap_type": "direct", "valence_top_at": "Γ", "conduction_bottom_at": "Γ", "least_direct_gap_eV": 2.28, "band_gap_with_spin_orbit_eV": 2.27, "least_direct_gap_with_spin_orbit_eV": 2.27}, "ground_state": {"method": "r²SCAN", "program": "dft", "energy_above_hull_meV_per_atom": 48, "band_gap_eV": 1.64, "band_gap_with_spin_orbit_eV": 1.63, "magnetic_order": "none"}, "notes_on_the_results": {"notes": ["The remaining notes are on the crystal's structure and ground state.", "Another structure of this formula, one built by analogy in space group I-42m, lies 5 meV per atom below the crystal."]}, "run_times": {"this_property": ["HSE06 single point with band energies (7 atoms, 54 k-points, bands at 2 k-points): 13 s on 16 vCPUs (Intel Xeon).", "HSE06 single point (7 atoms, 36 k-points): 6 s on 16 vCPUs (Intel Xeon).", "HSE06+SOC single point (7 atoms, 36 k-points): 47 s on 16 vCPUs (Intel Xeon).", "Together these used 18 vCPU-minutes."]}}